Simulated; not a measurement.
{"formula": "ZrSiS", "space_group": "P4/nmm", "property": "relaxed structure and ground state", "method": {"name": "RPBE", "program": "dft", "in_general": "The crystal is relaxed with density functional theory in a plane-wave PAW code, using RPBE, a GGA functional, with spin. DFT starts from a learned potential's guess (PET-MAD or PET-OMat) where that lies near the starting structure, and from the starting structure too where the guess goes far. A few collinear magnetic orders are tried wherever a moment survives, and the relaxation keeps the starting symmetry unless such an order lowers it. All this is at 0 K, for perfectly ordered crystals, without zero-point energy, spin–orbit coupling, a Hubbard U or long-range dispersion forces."}, "structure": {"origin_choice": 2, "cell": {"a": 3.573, "c": 8.215}, "sites": [["Zr", "2c", 0.25, 0.25, 0.2676], ["Si", "2a", 0.75, 0.25, 0], ["S", "2c", 0.25, 0.25, 0.6234]], "relaxed_in": "RPBE", "starting_structure": "a measured one from the Crystallography Open Database", "before_relaxation": {"space_group": "P4/nmm", "origin_choice": 2, "cell": {"a": 3.55, "c": 8.07}, "sites": [["Zr", "2c", 0.25, 0.25, 0.271], ["Si", "2a", 0.75, 0.25, 0], ["S", "2c", 0.25, 0.25, 0.622]]}}, "values": {"volume_Å3_per_atom": 17.48, "density_g_per_cm3": 4.79, "formation_energy_eV_per_atom": -1.144, "band_gap_eV": 0.0, "magnetic_order": "none"}, "measured": ["Measured at an unlisted temperature: a = 3.550 Å and c = 8.070 Å (Onken et al., Zeitschrift für anorganische und allgemeine Chemie 333, 267, 1964; COD 1538429). The relaxed volume is 3.1% larger. In the measured cell, the relaxed fractional coordinates put every atom within 0.03 Å of its measured place."], "notes_on_the_results": {"notes": ["Relaxed ZrSiS: space group P4/nmm, 6 atoms in the primitive cell, 17.48 Å³ per atom, 4.79 g/cm³", "Neighbours: Zr has 5 S (4 at 2.68 and 1 at 2.92 Å), 4 Si at 2.83 Å and 4 Zr at 3.57 Å. Si has 4 Si at 2.53 Å and 4 Zr at 2.83 Å. S has 5 Zr (4 at 2.68 and 1 at 2.92 Å) [SZr₅ square pyramid].", "Formation energy: −1.144 eV per atom, from hcp Zr (space group P6_3/mmc), Si (space group Fd-3m) and orthorhombic S₈ (space group Fddd).", "Magnetism: no moments. No lower state came from starting with parallel spins.", "Band gap (RPBE): none, as the valence and conduction bands overlap, by at least 0.42 eV. The density of states at the Fermi level, averaged over about 0.1 eV, is 0.13 per eV per atom."]}, "run_times": {"this_calculation": ["RPBE single point, 5 runs (6 atoms): from 2 s (294 k-points, light settings) to 10 s (294 k-points, spin-polarised, light settings) on 4 vCPUs (Intel Xeon), summing to 29 s.", "RPBE relaxation, 2 runs (6 atoms): 17 s (384 k-points, 6 steps) and 29 s (784 k-points, 5 steps) on 4 vCPUs (Intel Xeon).", "RPBE single point with band energies, 4 runs (6 atoms, 432 k-points): from 3 s (bands at 17 k-points) to 16 s (bands at 615 k-points) on 4 vCPUs (Intel Xeon), summing to 31 s.", "Together these used 7.1 vCPU-minutes."]}}